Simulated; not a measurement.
{"formula": "Ta3B2", "space_group": "P4/mbm", "property": "a calculation that gave no result", "of": {"calculation": "the Boltzmann equation for a metal", "settings": {"spin-orbit": true, "functional": "PBEsol"}}, "method": {"name": "An attempt at harmonic phonons and their coupling to the electrons by linear response in PBEsol, with spin–orbit coupling, and then at the Boltzmann equation", "program": "dft"}, "structure": {"cell": {"a": 6.183, "c": 3.286}, "sites": [["Ta", "2a", 0, 0, 0], ["Ta", "4h", 0.177, 0.677, 0.5], ["B", "4g", 0.3915, 0.8915, 0]], "relaxed_in": "r²SCAN", "starting_structure": "a calculated one from the Materials Project"}, "ground_state": {"method": "r²SCAN", "program": "dft", "energy_above_hull_meV_per_atom": 0, "magnetic_order": "none"}, "notes_on_the_results": {"notes": ["It was stopped before it finished."]}, "run_times": {"this_calculation": ["PBEsol single point, 2 runs (10 atoms): 4 s (72 k-points) and 13 s (704 k-points) on 4 vCPUs (AMD EPYC).", "PBEsol relaxation (10 atoms, 300 k-points, 6 steps): 14 s on 4 vCPUs (AMD EPYC).", "PBEsol+SOC DFPT electron–phonon coupling with its ground state, Boltzmann resistivity and Eliashberg equations, unfinished (10 atoms, 324 k-points, 12-point q-mesh): 20 h on 60 vCPUs (Intel Xeon).", "Together these used 1200 vCPU-hours."]}}